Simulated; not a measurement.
{"step": "cyclo[CCCH2CHCHCHCH2CH]* → cyclo[CCCH2CHCHCCH2CH]* + H*", "face": "Rh(211)", "about": "Part of a network of reactions for the thermal atomic layer deposition of Rh on itself. The slab was cut from the crystal at rev-vdW-DF2's lattice (a = 3.811 Å), and is 8.4 Å thick, with its lowest 50% of atoms held. It has (111) terraces three atoms wide, between (100) steps. In rev-vdW-DF2's tests of this slab with Cl, CO and an adatom, a finer k-mesh than the energies' moved an energy of adsorption by up to 0.02 eV (1.3%), a wider cell (where the site was the same) by 0.006 eV (0.4%), and more held layers by 0.03 eV (1.7%), where the percentages are of those energies' mean size. The clean slab has no moment in rev-vdW-DF2, but r²SCAN+rVV10 has a magnetic state that is 2 meV an atom lower, which isn't used.", "method": "Plane-wave PAW DFT in our DFT code. rev-vdW-DF2 made the structures and vibrations, from starts that learned potentials proposed, and r²SCAN+rVV10, optB88-vdW and RPBE are single points on those structures. optB88-vdW is close kin to rev-vdW-DF2, so their agreement shows little, and RPBE has no dispersion, so it binds large fragments too weakly. A star marks what is adsorbed. Each fragment is alone in its cell on a clean face, where a film that grows is crowded and rough. Energies are electronic, with no zero-point energy unless they say so. The slab is Rh72, with its lowest 36 atoms held, in a cell of 1.07 nm² by 25 Å, with a dipole correction. Its k-mesh is 2×2 shifted for structures and 3×3 for energies, which are extrapolated from a Gaussian smearing of 0.2 eV. Each energy had a search for lower electronic states. rev-vdW-DF2's also tested for a magnet, and the other methods have spin only where it found one. Wavenumbers are with the slab held still, so by the reduced mass the stretch of a bond to one of its atoms is too low, by up to about half where that atom is much the lighter. Reactants and products are each at their lowest found, and apart, from runs that aren't among those timed here. Atoms count as bonded within 1.22 times the sum of their covalent radii plus 0.1 Å, and hollows of different stacking aren't told apart.", "search": "The learned potential PET-MAD began 18 scans and 40 guesses with the bonds half made, and refined the lowest, which it also tried at 24 other places. Another learned potential climbed from 32 copies of the lowest tops. DFT tried 2 of the lowest paths, and a lower one may exist. Moves between sites and conformers are taken to be faster than the step. One calculator jumped between all these structures, which is the likely cause of any warning on its trajectory's energy.", "known_errors": ["Against 15 barriers of small molecules on Ru, Rh, Ir and NiAl, derived from measurements (three are those of functionals that match molecular beams, one of them RPBE), the mean absolute error was 0.41 eV (46% of the mean size) in rev-vdW-DF2, 0.50 (55%) in r²SCAN+rVV10, 0.35 (39%) in optB88-vdW and 0.16 (18%) in RPBE. On average rev-vdW-DF2 put the 7 from the gas 0.56 eV (77%) too low, the 5 splittings on the surface 0.29 eV (31%) too low and the 3 recombinations 0.28 eV (22%) too high. In rev-vdW-DF2, 29 differences between them of over 0.2 eV (0.87 on average) were 58% off, and 86% had the right sign. So rev-vdW-DF2 missed our pass mark (0.2 eV and 25%, with differences under 50% off and 85% right in sign). RPBE met it. Trends between faces are barely tested. No measured case had a halogen, a precursor or a large ligand, or was on Mo or a silicide.", "A random 162 steps were searched again on PET-MAD alone, about three times as hard and from another seed. In rev-vdW-DF2 its top was over 0.1 eV lower (about 14% of a typical barrier) in 24, and that much higher in 11. Only 10 of the lower ones were converged saddles that lead to the products, and those were at most 0.5 eV lower.", "As a test of the program alone, VASP made r²SCAN+rVV10 single points on the same structures for 1099 steps of smaller fragments without spin. Its barriers differed from our DFT code's by a mean 0.004 eV (0.6% of their mean size), and by at most 0.03."], "outcome": "The top is a saddle that was converged on DFT's forces, with a negative curvature along its mode. DFT relaxations from its two sides gave the structures before and after it. Those could stop at 0.05 eV/Å, so either may be a shelf and no true minimum.", "top_above_the_reactants_eV": {"rev-vdW-DF2": 0.96, "r²SCAN+rVV10": 0.98, "optB88-vdW": 1.1, "RPBE": 1.37, "range": "0.41 eV, 37% of their mean size (0.14 eV without RPBE)"}, "reaction_energy_eV": {"rev-vdW-DF2": 0.36, "r²SCAN+rVV10": 0.33, "optB88-vdW": 0.49, "RPBE": 0.77, "range": "0.44 eV, 90% of their mean size (0.16 eV without RPBE)", "signs": "agree"}, "rates": {"about": "By transition-state theory, at kT/h over the highest in free energy of the top and the two sides, with no tunnelling, diffusion or count of equivalent paths. Where two fragments meet, a constant is per site, and is to be multiplied by both coverages. The adsorbate's atoms vibrate harmonically on a rigid slab, with imaginary modes and those under 50 cm⁻¹ raised to that, which understates the entropy of what is loosely bound.", "°C": [200, 300, 400], "forward": {"rev-vdW-DF2_zero_point_change_to_the_top_eV": -0.21, "rev-vdW-DF2_prefactor_over_the_top_at_300_°C_per_s": "3.8e+12", "log10_rate_constant_per_s": {"rev-vdW-DF2": [4.5, 6.0, 7.0], "r²SCAN+rVV10": [4.3, 5.8, 6.9], "optB88-vdW": [3.0, 4.8, 6.0], "RPBE": [0.1, 2.3, 3.9], "range": [4.4, 3.7, 3.1], "range_without_RPBE": [1.5, 1.2, 1.0]}}, "backward": {"rev-vdW-DF2_zero_point_change_to_the_top_eV": 0.02, "rev-vdW-DF2_prefactor_over_the_top_at_300_°C_per_s": "5.1e+12", "log10_rate_constant_per_s": {"rev-vdW-DF2": [6.1, 7.3, 8.1], "r²SCAN+rVV10": [5.6, 6.9, 7.7], "optB88-vdW": [6.0, 7.2, 8.0], "RPBE": [6.0, 7.2, 8.0], "range": [0.5, 0.4, 0.4], "range_without_RPBE": [0.5, 0.4, 0.4]}}}, "in_rev-vdW-DF2": {"apart": {"cyclo[CCCH2CHCHCHCH2CH]*": "C to 2 Rh (×2); C to 1 Rh (×4)", "cyclo[CCCH2CHCHCCH2CH]*": "C to 2 Rh (×3); C to 1 Rh (×3)", "H*": "H to 2 Rh"}, "along_the_path": {"before": {"eV_against_the_top_on_the_structures_mesh": -0.38, "parting_C10–H11_Å": 1.11, "bonded": "C to 2 Rh (×2); C to 1 Rh (×4)"}, "top": {"eV_against_the_top_on_the_structures_mesh": 0.0, "parting_C10–H11_Å": 1.58, "bonded": "C to 2 Rh (×3); C to 1 Rh (×3); H to 1 Rh"}, "after": {"eV_against_the_top_on_the_structures_mesh": -0.59, "parting_C10–H11_Å": 2.94, "bonded": "C to 2 Rh (×3); C to 1 Rh (×3); H to 2 Rh"}}, "at_the_top": {"bonds_to_the_slab_Å": {"C1–Rh(s)": [2.06, 2.17], "C2–Rh(s)": [2.04, 2.17], "C6–Rh(s)": [2.21], "C8–Rh(s)": [2.11], "C10–Rh(s)": [2.08, 2.16], "H11–Rh(s)": [1.64], "C15–Rh(s)": [2.23]}, "own_bonds_Å": {"C1–C2": 1.45, "C2–C3": 1.52, "C3–C6": 1.53, "C6–C8": 1.48, "C8–C10": 1.48, "C10–C12": 1.54, "C1–C15": 1.48, "C12–C15": 1.53}, "bader_charge_e": -0.61, "bader_charges_e": {"C1": -0.2, "C2": -0.22, "C3": 0.05, "C6": -0.08, "C8": -0.1, "C10": -0.18, "C12": 0.05, "C15": -0.08}, "work_function_eV": {"clean": 5.15, "with_it": 4.44}, "d_band_centre_of_the_bonded_atoms_when_clean_eV": -1.76, "largest_move_of_a_slab_atom_Å": 0.21, "wavenumbers_cm-1": "806i 167 180 206 265 304 321 336 357 380 405 433 478 543 585 631 665 688 713 788 797 834 863 894 929 946 971 1012 1045 1088 1119 1161 1190 1203 1220 1260 1279 1300 1387 1422 1815 2866 2874 2897 2915 2975 2987 2992", "structure_Å": "C1 0.00 0.00 0.52; C2 1.32 -0.62 0.48; C3 2.22 -1.00 1.64; H4 1.72 -0.81 2.61; H5 2.41 -2.09 1.60; C6 3.56 -0.27 1.55; H7 4.35 -0.73 2.16; C8 3.51 1.20 1.66; H9 4.22 1.67 2.38; C10 2.27 1.93 1.34; H11 2.67 3.42 1.70; C12 0.93 1.77 2.10; H13 1.05 1.07 2.94; H14 0.65 2.74 2.53; C15 -0.19 1.32 1.16; H16 -1.21 1.52 1.53; Rh(s) -0.33 0.26 -1.49; Rh(s) -1.60 -1.39 0.04; Rh(s) 1.79 -1.47 -1.31; Rh(s) 2.11 1.07 -0.63; Rh(s) 4.25 -0.62 -0.51; Rh(s) 4.61 1.92 0.01; Rh(s) 2.42 3.58 0.08; Rh(s) -0.04 2.71 -0.56"}}, "run_times": ["a search for a fragment's poses with the learned potential PET-MAD (88 atoms): 801 s on 16 vCPUs (AMD EPYC).", "a search for a step's saddles with the learned potential PET-MAD (88 atoms): 543 s on 16 vCPUs (AMD EPYC).", "rev-vdW-DF2 search for a saddle and its ends in our DFT code, with the learned potential PET-MAD choosing the steps, 2 runs (88 atoms): 496 to 1,693 s each on 16 vCPUs (AMD EPYC, Intel Xeon).", "rev-vdW-DF2 relaxation of a slab in our DFT code (72 atoms): 34 s on 16 vCPUs (AMD EPYC).", "rev-vdW-DF2 single point on a slab in our DFT code, with a search for lower electronic states, 3 runs (72 to 88 atoms): 25 to 405 s each on 16 vCPUs (AMD EPYC).", "r²SCAN+rVV10 single point on a slab in our DFT code, with a search for lower electronic states, 2 runs (72 to 88 atoms): 122 to 368 s each on 16 vCPUs (AMD EPYC, Intel Xeon).", "optB88-vdW single point on a slab in our DFT code, with a search for lower electronic states, 2 runs (72 to 88 atoms): 38 to 60 s each on 16 vCPUs (AMD EPYC).", "RPBE single point on a slab in our DFT code, with a search for lower electronic states, 2 runs (72 to 88 atoms): 29 to 56 s each on 16 vCPUs (AMD EPYC).", "searches for saddles and their ends with a learned potential, and not DFT (88 atoms): 15 s on one shared H100.", "rev-vdW-DF2 force constants of an adsorbate by finite differences in our DFT code, 3 runs (88 atoms): 641 to 819 s each on 16 vCPUs (AMD EPYC, Intel Xeon)."]}